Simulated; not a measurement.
{"formula": "Sb2Te3", "space_group": "R-3m", "property": "a dopant's or impurity's charge states, levels and formation energy", "of": {"defect": "Si on Te's site", "site": ["Te", "3a", 0, 0, 0]}, "series": ["Guests on Te's site in Sb2Te3 (R-3m)", "Si on Te's site in different crystals"], "results": {"r²SCAN+rVV10": {"method": {"name": "r²SCAN+rVV10 supercell at one k-point, searched from several starting structures in PBEsol, corrected for its size, and set against HSE06's band edges, with the energies of the states that are stable or nearly so from a larger supercell of 95 atoms at four k-points", "program": "VASP 6.6.1 for the supercells and the alignment of the band edges, and our DFT code for the host's permittivities, gap in HSE06 and competing phases, with our own scripts for the search, the relaxations and the size correction", "known_error": "As it's run here, against 16 measured levels of s and p elements on a site (12 in Si or Ge), this method was 0.09 eV off on average, or 7% of the gap (34% at worst), where guessing mid-gap is 31% off. That passed our mark. It gave no value for 2 more. For impurities of all sorts it missed our pass mark in Ge, since it lacked over a fifth of the levels and it often mistook the change from one guest to another: 29 levels were 24% of the gap off on average, and mostly too high. The tests of the method as it's run here weren't blind: the calculation, and our rules for which values count, were refined after results on those cases had been seen, though nothing was fitted to them. Formation energies were checked only for 8 interstitial 3d metals in Si, and were 0.43 eV (16%) from measured ones on average, and mostly too low.", "formation_energies": "They are VASP's, all raised by 0.01 eV, which is our DFT code's difference from it on single points at a charge of −2, each with its own elements. That is because VASP's PAW files here are lighter."}, "values": {"host_band_gap_in_HSE06_eV": 0.43, "stable_charges": [0, -1, -2], "further_charges_may_be_stable": true, "transition_levels": [{"charges": "0/-1", "rests_on": "a hydrogen-like model with r²SCAN's band mass", "above_valence_band_eV": 0.0, "below_conduction_band_eV": 0.43, "kind": "shallow acceptor"}, {"charges": "-1/-2", "rests_on": "a hydrogen-like model with r²SCAN's band mass", "above_valence_band_eV": 0.0, "below_conduction_band_eV": 0.43, "kind": "shallow acceptor"}], "formation_energy_with_fermi_level_at_valence_band_top_eV": {"0": 1.55, "-1": 1.55, "-2": 1.55}, "formation_energy_with_fermi_level_in_mid_gap_eV": 1.12, "growth_for_these_energies": {"favours_the_defect": "most", "chemical_potentials_from_elements_at_0_K_eV": {"Si": -0.02, "Te": -0.22}, "in_equilibrium_with": ["elemental Sb", "solid SbSiTe₃ from OQMD"]}}, "bader_charges": {"method": "Bader's partition of r²SCAN+rVV10's density in our DFT code, on VASP's structures and spins, in units of e. They are usually much smaller than formal charges.", "by_the_cell's_charge": {"−2": {"guest": -0.33, "atom_that_it_replaces": -0.5, "nearest_neighbours": [{"element": "Sb", "count": 6, "mean_charge": 0.49, "in_the_perfect_crystal": 0.59}]}}}, "second_code": {"method": "Our DFT code repeated the stable states in r²SCAN+rVV10 as single points on VASP's structures and spins, with its own PAW files and its own energies of the elements. It then searched each for a lower electronic state, with the spin free and the atoms held. The structures, the band edges, any change in a larger supercell and any hydrogen-like estimate are taken from the first calculation, so those aren't checked.", "formation_energy_from_the_elements_in_mid_gap": {"VASP_eV": 1.32, "dft_eV": 1.32, "difference_as_percent": 0.5}, "search_by_charge": {"−2": "It found no state more than 0.05 eV lower."}}}, "HSE06": {"method": {"name": "HSE06 supercell at one k-point, with the atoms relaxed from where r²SCAN+rVV10 left them after a search in PBEsol, and corrected for its size, with r²SCAN+rVV10's changes of energy in a larger supercell of 95 atoms at four k-points", "program": "Our DFT code, after the semilocal runs in VASP 6.6.1, with our own scripts for the search, the relaxations and the size correction", "known_error": "As it's run here, against 18 measured levels of s and p elements on a site (13 in Si or Ge), this method was 0.08 eV off on average, or 9% of the gap (36% at worst), and mostly too high, where guessing mid-gap is 32% off. That passed our mark. For impurities of all sorts it missed our pass mark in Ge, since it lacked over a fifth of the levels and it often mistook the change from one guest to another: 30 levels were 24% of the gap off on average, and mostly too high. The tests of the method as it's run here weren't blind: the calculation, and our rules for which values count, were refined after results on those cases had been seen, though nothing was fitted to them."}, "values": {"host_band_gap_eV": 0.47, "stable_charges": [0, -1, -2], "further_charges_may_be_stable": true, "transition_levels": [{"charges": "0/-1", "rests_on": "a hydrogen-like model with r²SCAN's band mass", "above_valence_band_eV": 0.0, "below_conduction_band_eV": 0.47, "kind": "shallow acceptor"}, {"charges": "-1/-2", "rests_on": "a hydrogen-like model with r²SCAN's band mass", "above_valence_band_eV": 0.0, "below_conduction_band_eV": 0.47, "kind": "shallow acceptor"}]}}, "DD-RSH-CAM": {"method": {"name": "DD-RSH-CAM supercell at one k-point, with the atoms relaxed from where r²SCAN+rVV10 left them after a search in PBEsol, and corrected for its size, with r²SCAN+rVV10's changes of energy in a larger supercell of 95 atoms at four k-points", "program": "Our DFT code, after the semilocal runs in VASP 6.6.1, with our own scripts for the search, the relaxations and the size correction", "known_error": "As it's run here, against 16 measured levels of s and p elements on a site (13 in Si or Ge), this method was 0.10 eV off on average, or 10% of the gap (42% at worst), and mostly too high, where guessing mid-gap is 31% off. That passed our mark. It gave no value for 2 more. For impurities of all sorts it missed our pass mark in Ge, since it lacked over a fifth of the levels and it often mistook the change from one guest to another: 30 levels were 23% of the gap off on average, and mostly too high. The tests of the method as it's run here weren't blind: the calculation, and our rules for which values count, were refined after results on those cases had been seen, though nothing was fitted to them."}, "values": {"host_band_gap_eV": 0.28, "stable_charges": [0, -1, -2], "further_charges_may_be_stable": true, "transition_levels": [{"charges": "0/-1", "rests_on": "a hydrogen-like model with r²SCAN's band mass", "above_valence_band_eV": 0.0, "below_conduction_band_eV": 0.28, "kind": "shallow acceptor"}, {"charges": "-1/-2", "rests_on": "a hydrogen-like model with r²SCAN's band mass", "above_valence_band_eV": 0.0, "below_conduction_band_eV": 0.28, "kind": "shallow acceptor"}]}}}, "agreement": "The functionals r²SCAN+rVV10, HSE06 and DD-RSH-CAM agree that this defect can turn negative (an acceptor level), and that it is stable at a charge of 0, −1 and −2. A level counts here however deep it is, and needn't dope the crystal. Further charges may be stable in each. Of the levels that can be compared, (0/−1) differs most: r²SCAN+rVV10, HSE06 and DD-RSH-CAM make it shallow by the same hydrogen-like model, and differ by under 1% of the gap. These results aren't independent: the hybrids start from r²SCAN+rVV10's structures and spins, or from each other's, and try no other charge, and r²SCAN+rVV10 takes HSE06's band edges.", "formation_energy_from_the_elements_in_mid_gap": {"about": "The guest comes from its element at 0 K, and any atom that it replaces returns to its own, so no compound limits their chemical potentials. The Fermi level is in the middle of HSE06's gap, and each method has its own lowest charge there. The elements have r²SCAN's structures and magnetic orders in each method, but for weak moments and moves worth under 0.05 eV, and any change that r²SCAN found in a larger supercell is added in each. Unless it's noted otherwise, the r²SCAN and rev-vdW-DF2 values are VASP's, shifted by our DFT code's difference from it on single points in r²SCAN. The HSE06 value comes from the same code and supercells as its levels, with no dispersion forces. The rev-vdW-DF2 value comes from single points in VASP on r²SCAN's structures and spins, at each charge within 0.5 eV of the lowest in r²SCAN. HSE06's and rev-vdW-DF2's formation energies haven't been checked against measurements.", "r²SCAN+rVV10": {"program": "VASP, shifted towards our DFT code", "charge": -2, "energy_eV": 1.32}, "HSE06": {"program": "our DFT code", "charge": -2, "energy_eV": 1.3, "by_charge_with_fermi_level_at_valence_band_top_eV": {"−2": 1.78}}, "rev-vdW-DF2": {"program": "VASP, shifted towards our DFT code", "charge": -2, "energy_eV": 1.21}, "agreement": {"on_the_sign": "they agree", "spread_eV": 0.11, "spread_as_percent_of_the_mean_size": 9}}, "explaining_quantities": {"about": "These are for the first supercell, and the charges that came out stable, except those whose energy is only an estimate. Each functional relaxes from the last one's structure, and stops once it's predicted to gain under 8 meV more (16 in r²SCAN, after its first step), so distances may be a few hundredths of an Å off its own minimum, or still the last one's. One k-point can split bonds that should be equal, by as much as 6% for a soft centre in a narrow gap, and so a splitting of that size doesn't show a real distortion. A guest's move off its site may be false too. Orbitals are Kohn–Sham ones at the supercell's one k-point, which misses the band edges, and count from that functional's own valence-band top with no correction for the cell's charge, so they aren't transition levels. The nearest atoms needn't all be bonded.", "host_band_edges_on_r²SCAN+rVV10's_structure_with_the_mean_potentials_aligned": {"r²SCAN+rVV10": {"valence_band_top_eV": 0.0, "conduction_band_bottom_eV": 0.26}, "HSE06": {"valence_band_top_eV": -0.16, "conduction_band_bottom_eV": 0.27}}, "host_static_permittivity_in_r²SCAN_principal_values": [32.1, 232.4, 232.4], "r²SCAN+rVV10": {"moments_and_shares": "within VASP's atomic spheres", "nearest_atoms_of_the_replaced_atom_Å": {"Sb": [3.16, 3.16, 3.17, 3.17, 3.17, 3.17]}, "by_charge": {"-2": {"no_atom_moved_in_this_functional": true, "nearest_atoms_Å": {"Sb": [2.83, 2.84, 2.85, 2.86, 2.87, 2.92]}, "guest_off_its_site_Å": 0.01, "largest_move_of_a_host_atom_Å": 0.35, "the_cell's_moment_μB": 0, "highest_filled_orbital": {"eV": -0.34, "percent_on_the_guest": 2}, "lowest_empty_orbital": {"eV": 0.3, "percent_on_the_guest": 1}}}}, "HSE06": {"moments_and_shares": "Hirshfeld's and Voronoi's, in our DFT code", "nearest_atoms_of_the_replaced_atom_Å": {"Sb": [3.15, 3.15, 3.16, 3.16, 3.16, 3.16]}, "by_charge": {"-2": {"nearest_atoms_Å": {"Sb": [2.82, 2.83, 2.84, 2.86, 2.86, 2.91]}, "guest_off_its_site_Å": 0.01, "largest_move_of_a_host_atom_Å": 0.35, "the_cell's_moment_μB": 0, "highest_filled_orbital": {"eV": -0.34, "percent_on_the_guest": 3}, "lowest_empty_orbital": {"eV": 0.55, "percent_on_the_guest": 2}}}}, "DD-RSH-CAM": {"moments_and_shares": "Hirshfeld's and Voronoi's, in our DFT code", "nearest_atoms_of_the_replaced_atom_Å": {"Sb": [3.16, 3.16, 3.17, 3.17, 3.17, 3.17]}, "by_charge": {"-2": {"nearest_atoms_Å": {"Sb": [2.83, 2.84, 2.85, 2.86, 2.86, 2.92]}, "guest_off_its_site_Å": 0.01, "largest_move_of_a_host_atom_Å": 0.35, "the_cell's_moment_μB": 0, "highest_filled_orbital": {"eV": -0.34, "percent_on_the_guest": 3}, "lowest_empty_orbital": {"eV": 0.39, "percent_on_the_guest": 2}}}}}, "structure": {"host": {"relaxed_in": "r²SCAN+rVV10", "relaxed_by": "our DFT code", "cell": {"a": 4.286, "c": 30.922}, "sites": [["Sb", "6c", 0, 0, 0.3973], ["Te", "3a", 0, 0, 0], ["Te", "6c", 0, 0, 0.2145]], "starting_structure": "a measured one from the Crystallography Open Database"}, "defect_in_r²SCAN+rVV10": {"supercell_vectors_Å": [[10.716, -3.712, 0.0], [-4.286, 2.475, -10.307], [0.0, 14.849, 0.0]], "the_16_nearest_atoms_from_the_guest_by_charge_Å": {"-2": [["Sb", 1.95, -1.12, 1.71], ["Sb", 0.0, -2.27, -1.72], ["Sb", 1.97, 1.13, -1.73], ["Sb", -1.97, 1.14, -1.72], ["Sb", 0.0, 2.28, 1.73], ["Sb", -2.01, -1.15, 1.77], ["Te", -2.13, 3.71, 0.01], ["Te", -4.29, 0.0, 0.0], ["Te", 2.15, -3.72, -0.02], ["Te", -2.14, -3.73, -0.01], ["Te", 2.17, 3.72, 0.0], ["Te", 4.31, -0.01, 0.0], ["Te", 0.02, 2.4, -3.6], ["Te", -0.01, -2.42, 3.6], ["Te", -2.09, -1.22, -3.61], ["Te", 2.11, 1.22, 3.6]]}}}, "notes": {"on all the methods": ["Charges from 0 to −2 were calculated, in a supercell of 50 atoms whose images lie 11.3 Å apart. There, at one mean-value k-point, away from Γ, VASP relaxed 27 defect structures with PBEsol, and then, with r²SCAN+rVV10, the best at each charge that the defect held. A relaxation stops, often at its first step in the second functional, once it is predicted to gain under 4 meV more in the first or 8 meV in the second (16 after its first step), and that gain is counted. One that runs out of steps may have up to 50 meV left. The size correction (after Kumagai and Oba) uses a static permittivity of 32 to over 200 by axis. Across a direct gap of only 0.29 eV that permittivity may be too large, and so the correction too small. It may also be unconverged. Of the structures in PBEsol, 4 began from random distortions on the reported site, at a charge of −2. Where PBEsol left other forms near the best there, the lowest few were relaxed in r²SCAN+rVV10 too. That stage found no clearly lower state that is counted. Each of two sites of Te had its own search through the charges. The numbers here are for the site Te1, on which the defect costs least in r²SCAN+rVV10, to within 0.05 eV, at a charge of −2.", "No run was made at a positive charge, since the search stops where PBEsol shows no level of the defect's own for more holes, so such a state isn't ruled out.", "The levels on the other site are only for information, and are from r²SCAN+rVV10's energies in the first supercell, counted from HSE06's valence-band top. On Te2 it costs 0.19 eV more in mid-gap, and has (0/−1) shallow, under 0.01 eV from the valence-band top by a hydrogen-like model; (−1/−2) shallow, under 0.01 eV from the valence-band top by a hydrogen-like model.", "Only the nearest neighbours are listed, so longer bonds may be left out.", "An element's sites are numbered in the order in which the structure lists them.", "Every value leaves out spin–orbit coupling, which in r²SCAN+rVV10 narrows the host's gap by 0.16 eV (59%).", "The host was relaxed with its symmetry kept. On a coarser k-mesh that both codes took, VASP's gap with the supercell's PAW files differs from our DFT code's in HSE06 by −0.080 eV (−18.4%), and in DD-RSH-CAM by −0.078 eV (−27.9%). The conduction-band bottom is set by our DFT code's gap, so depths below it from VASP's cells would change by as much against VASP's own.", "DD-RSH-CAM's share of exact exchange comes from the electronic permittivity in r²SCAN, and wasn't made self-consistent. Fitted to the screening in the random-phase approximation on r²SCAN's bands, its inverse range is 1.18 Å⁻¹.", "Spin–orbit coupling closes the host's gap in r²SCAN, or nearly does, and may invert its bands, so that gap's change may understate how far the edges move.", "The search can still miss a lower structure. In 91 settled defects of a random sample, twelve further random starting structures at each charge that they held lowered the least energy at some Fermi level by over 0.1 eV in 11, in r²SCAN's first supercell. The median of those falls was 0.4 eV (17% of the gap), and the largest 1.9 eV. Counting unstable charges too, 27 of 424 states fell by over 0.1 eV. This record's values include no such further random structures.", "To scale any error here, 0.1 eV is 23% of this crystal's gap in HSE06. The tests and other runs of ours that the methods' notes cite mostly used earlier builds of the programs."], "on r²SCAN+rVV10": ["Aligned by the mean electrostatic potential, HSE06's valence-band top lies 0.16 eV below r²SCAN+rVV10's, and its conduction-band bottom 0.02 eV above r²SCAN+rVV10's, whose gap is 0.26 eV with the supercell's settings. Unless it is said below, a deep level stays put while those edges move, so its depth changes by that edge's shift.", "With r²SCAN+rVV10, VASP also relaxed the states that are stable or nearly so in a larger supercell, of 95 atoms whose images lie 14.9 Å apart, and corrected them likewise. That changed their energies by +0.17 eV at −2. In that cell they and the perfect crystal were last relaxed with four k-points in place of one, which by itself changed their energies by up to 0.11 eV. The results include those changes, while the structures are the first cell's. Any other charge takes the change of the nearest one that was repeated. Counting from the valence-band top, the first cell alone gave (0/−1) shallow, under 0.01 eV from the valence-band top by a hydrogen-like model; (−1/−2) shallow, under 0.01 eV from the valence-band top by a hydrogen-like model. A still larger cell might move the formation energy by up to as much again, either way.", "The level (0/−1) is shallow: no deeper state of its hole was found by a search that began in PBEsol, and a hydrogen-like model with a calculated band mass of 0.13 free-electron masses binds it by under 0.01 eV. The level (−1/−2) is shallow: no deeper state of its hole was found by a search that began in PBEsol, and a hydrogen-like model with a calculated band mass of 0.13 free-electron masses binds it by under 0.01 eV.", "At a charge of −2, it has 6 Sb at 2.83 to 2.92 Å, where Te had 6 Sb at 3.17 Å.", "The chemical potentials rest on energies at 0 K in r²SCAN+rVV10, by our DFT code, of the elements, the host and any competing phases, each relaxed within its symmetry and searched for lower magnetic states in small cells. Those phases were picked from lists of known and predicted crystals by earlier calculations and learned potentials' estimates, so one may have been missed. Unmeasured cells that seem to be only the host with a little of the guest weren't counted.", "The potentials depend on a compound of which our lists have no measured structure. If it isn't really so stable, the defect would usually cost less."], "on HSE06": ["Our DFT code then relaxed the perfect cell and three of the defect's structures in HSE06, on the same lattice but without dispersion forces. The perfect cell's atoms moved by up to 0.03 Å, which gained 0.04 eV, and the defect's structures were given the same moves beforehand. The valence-band top and the gap of 0.47 eV are HSE06's by our DFT code for the crystal's own cell, whose atoms were relaxed likewise, but on a k-mesh and with its symmetry kept. That widened the gap by 0.04 eV.", "At each structure's end our DFT code searched for a lower electronic state, with the net spin free. The atoms were held in that search, so it can miss a state that is lower only once they have moved. For the states that count it found none more than 0.03 eV lower.", "With r²SCAN+rVV10, VASP also relaxed the states that are stable or nearly so in a larger supercell, of 95 atoms whose images lie 14.9 Å apart, and corrected them likewise. That changed their energies by +0.17 eV at −2. In that cell they and the perfect crystal were last relaxed with four k-points in place of one, which by itself changed their energies by up to 0.11 eV. HSE06 wasn't run in that cell, and its energies at those charges are given the same changes. Any other charge takes the change of the nearest one that was repeated.", "As the Fermi level rises through the gap, the defect's charge goes from 0 to −1, then −2. (0/−1) is shallow: no deeper state of its hole was found, and a hydrogen-like model with a calculated band mass of 0.13 free-electron masses binds it by under 0.01 eV. (−1/−2) is shallow: no deeper state of its hole was found, and a hydrogen-like model with a calculated band mass of 0.13 free-electron masses binds it by under 0.01 eV. No positive state was found to be stable in the gap.", "Counting from the valence-band top, the study from r²SCAN+rVV10's energies, in HSE06's gap of 0.43 eV on r²SCAN's structure, has (0/−1) shallow, under 0.01 eV from the valence-band top by a hydrogen-like model; (−1/−2) shallow, under 0.01 eV from the valence-band top by a hydrogen-like model.", "At a charge of −2, it has 6 Sb at 2.82 to 2.91 Å, where Te had 6 Sb at 3.16 Å.", "In HSE06 some of the charge is in a band at a charge of −1, so that state is left out.", "The defect's own relaxation in HSE06 gained 0.09 eV at 0 and 0.02 eV at −2.", "These further numbers aren't settled. A state at a charge of −1 isn't counted, since some of the charge is in a band. If it is counted, then by HSE06's own states, at 0, −1 and −2, (−1/−2) lies 0.25 eV inside the valence band. The energy of so spread a hole depends on the cell. At its one k-point, the perfect crystal's highest filled level lies 0.29 eV below the valence-band top, and the hole gains up to 0.08 eV by exchange with itself.", "A shallow level's depth isn't the hybrid's own, since the model takes the mass and permittivity that the study in r²SCAN used."], "on DD-RSH-CAM": ["Our DFT code then relaxed the perfect cell and three of the defect's structures in DD-RSH-CAM, on the same lattice but without dispersion forces. The perfect cell's atoms moved by up to 0.01 Å, which gained 0.00 eV, and the defect's structures were given the same moves beforehand. The valence-band top and the gap of 0.28 eV are DD-RSH-CAM's by our DFT code for the crystal's own cell, whose atoms were relaxed likewise, but on a k-mesh and with its symmetry kept. That hardly changed the gap. DD-RSH-CAM's share of exact exchange falls from 100% at short range to 3% at long range, which is the inverse of the crystal's electronic permittivity, and is half way between at 0.4 Å.", "At each structure's end our DFT code searched for a lower electronic state, with the net spin free. The atoms were held in that search, so it can miss a state that is lower only once they have moved. For the states that count it found none more than 0.03 eV lower.", "With r²SCAN+rVV10, VASP also relaxed the states that are stable or nearly so in a larger supercell, of 95 atoms whose images lie 14.9 Å apart, and corrected them likewise. That changed their energies by +0.17 eV at −2. In that cell they and the perfect crystal were last relaxed with four k-points in place of one, which by itself changed their energies by up to 0.11 eV. DD-RSH-CAM wasn't run in that cell, and its energies at those charges are given the same changes. Any other charge takes the change of the nearest one that was repeated.", "As the Fermi level rises through the gap, the defect's charge goes from 0 to −1, then −2. (0/−1) is shallow: no deeper state of its hole was found, and a hydrogen-like model with a calculated band mass of 0.13 free-electron masses binds it by under 0.01 eV. (−1/−2) is shallow: no deeper state of its hole was found, and a hydrogen-like model with a calculated band mass of 0.13 free-electron masses binds it by under 0.01 eV. No positive state was found to be stable in the gap.", "Counting from the valence-band top, the study from r²SCAN+rVV10's energies, in HSE06's gap of 0.4 eV, has (0/−1) shallow, under 0.01 eV from the valence-band top by a hydrogen-like model; (−1/−2) shallow, under 0.01 eV from the valence-band top by a hydrogen-like model.", "At a charge of −2, it has 6 Sb at 2.83 to 2.92 Å, where Te had 6 Sb at 3.17 Å.", "In DD-RSH-CAM some of the charge is in a band at a charge of −1, so that state is left out.", "The defect's own relaxation in DD-RSH-CAM gained 0.01 eV at 0 and 0.01 eV at −2.", "These further numbers aren't settled. A state at a charge of −1 isn't counted, since some of the charge is in a band. If it is counted, then by DD-RSH-CAM's own states, at 0, −1 and −2, (−1/−2) lies 0.29 eV inside the valence band. The energy of so spread a hole depends on the cell. At its one k-point, the perfect crystal's highest filled level lies 0.30 eV below the valence-band top, and the hole gains up to 0.05 eV by exchange with itself.", "A shallow level's depth isn't the hybrid's own, since the model takes the mass and permittivity that the study in r²SCAN used."]}, "run_times": ["HSE06 single point, with a search for lower states, in our DFT code (50 atoms): 193 s on 8 vCPUs (AMD EPYC).", "HSE06 relaxation, with a search for lower states, in our DFT code, 4 runs (50 atoms): 161 to 1,031 s each on 8 vCPUs (AMD EPYC, Intel Xeon).", "HSE06 band edges of the host in our DFT code (5 atoms): 8 s on 16 vCPUs (AMD EPYC).", "HSE06 relaxation of the host's own cell in our DFT code (5 atoms): 22 s on 8 vCPUs (Intel Xeon).", "HSE06 band edges of the host in our DFT code (5 atoms): 18 s on 8 vCPUs (Intel Xeon).", "DD-RSH-CAM single point, with a search for lower states, in our DFT code (50 atoms): 222 s on 8 vCPUs (AMD EPYC).", "DD-RSH-CAM relaxation, with a search for lower states, in our DFT code, 4 runs (50 atoms): 157 to 899 s each on 8 vCPUs (AMD EPYC, Intel Xeon).", "DD-RSH-CAM band edges of the host in our DFT code (5 atoms): 7 s on 16 vCPUs (AMD EPYC).", "DD-RSH-CAM relaxation of the host's own cell in our DFT code (5 atoms): 43 s on 8 vCPUs (Intel Xeon).", "DD-RSH-CAM band edges of the host in our DFT code (5 atoms): 16 s on 8 vCPUs (AMD EPYC).", "HSE06 single point of a reference in our DFT code, 2 runs (2 to 3 atoms): 7 to 22 s each on 8 vCPUs (AMD EPYC).", "r²SCAN+rVV10 single point, with a search for lower states, in our DFT code, 2 runs (50 atoms): 55 to 72 s each on 8 vCPUs (Intel Xeon).", "r²SCAN+rVV10 single point of a reference in our DFT code, 2 runs (2 to 3 atoms): 11 to 13 s each on 8 vCPUs (Intel Xeon)."]}